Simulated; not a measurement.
{"formula": "BaMnPF", "space_group": "P4/nmm", "property": "electronic permittivity and Born charges", "method": {"name": "HSE06 perturbation theory, with the ions held, on the structure from r²SCAN, in its magnetic order", "program": "dft", "known_error": "In our tests of HSE06 on 15 magnetic insulators, beside four in which it gave no value or didn't finish, the electronic permittivity was typically 6% from the measured one, and no crystal's mean error was much over 10%, except in two compounds of Eu, whose values were 20 and 51% too high."}, "notes": ["The indices and the reflectance, at normal incidence, hold well below the gap and above the vibrations, and the polarisability is by Clausius and Mossotti's relation. A single permittivity is a mean over directions, and the single index and the reflectance follow from the mean electronic permittivity. The principal indices are listed lowest first, and the birefringence is their spread.", "Tensors have x along a and y in the plane of a and b, and a Born tensor is that of the atom at its site's listed position, with a row for each direction of the field.", "The structure's stability wasn't tested in HSE06.", "The remaining notes are on the crystal's structure and ground state.", "r²SCAN can choose the wrong magnetic order, or give one to a crystal that really has none."], "caution": "Some of these results are doubtful; see the notes after them.", "values": {"electronic_permittivity": 5.86, "refractive_index": 2.42, "principal_refractive_indices": [2.056, 2.585, 2.585], "birefringence": 0.529, "reflectance_below_the_gap": 0.173, "electronic_polarisability_Å3_per_formula_unit": 12.2, "electronic_permittivity_tensor": [[6.68, 0, 0], [0, 6.68, 0], [0, 0, 4.23]], "born_charges_e": [{"site": "Ba", "mean": 2.95, "tensor": [[2.63, 0, 0], [0, 2.63, 0], [0, 0, 3.57]]}, {"site": "Mn", "mean": 1.16, "tensor": [[1.62, 0, 0], [0, 1.62, 0], [0, 0, 0.22]]}, {"site": "P", "mean": -2.37, "tensor": [[-2.89, 0, 0], [0, -2.89, 0], [0, 0, -1.34]]}, {"site": "F", "mean": -1.73, "tensor": [[-1.37, 0, 0], [0, -1.37, 0], [0, 0, -2.45]]}]}, "structure": {"origin_choice": 2, "cell": {"a": 4.166, "c": 9.523}, "sites": [["Ba", "2c", 0.25, 0.25, 0.3329], ["Mn", "2a", 0.75, 0.25, 0], ["P", "2c", 0.25, 0.25, 0.8593], ["F", "2b", 0.75, 0.25, 0.5]], "relaxed_in": "r²SCAN", "starting_structure": "a measured one from the Crystallography Open Database"}, "ground_state": {"method": "r²SCAN", "program": "dft", "energy_above_hull_meV_per_atom": 0, "magnetic_order": "antiferromagnetic"}, "notes_on_the_results": {"notes": ["Where the gap without exact exchange is narrow or closed, as it is here, HSE06's electronic permittivity can be far off.", "The remaining notes are on the crystal's structure and ground state.", "Without a U, the gap in r²SCAN of a compound with moments on an open d shell can be several times too narrow."]}, "run_times": {"this_property": ["HSE06 single point (8 atoms, 64 k-points, spin-polarised): 33 s on 16 vCPUs (AMD EPYC).", "HSE06 DFPT permittivity and Born charges with their ground state (8 atoms, 64 k-points, 240-point k-mesh for the field's response in a reduced basis, 3×3×3 k-mesh for the exact exchange in that response, spin-polarised): 22 min on 32 vCPUs (AMD EPYC).", "Together these used 12 vCPU-hours."]}}